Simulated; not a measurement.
{"formula": "PbCl2", "space_group": "Pnma", "property": "relaxed structure and ground state", "method": {"name": "vdW-DF3-opt2", "program": "VASP 6.6.1", "in_general": "The crystal is relaxed with density functional theory in VASP, a plane-wave PAW code, using vdW-DF3-opt2, a nonlocal van der Waals functional, with spin. DFT starts from a learned potential's guess (PET-MAD or PET-OMat) where that lies near the starting structure, and from the starting structure too where the guess goes far. A few collinear magnetic orders are tried wherever a moment survives, and the relaxation keeps the starting symmetry unless such an order lowers it. All this is at 0 K, for perfectly ordered crystals, without zero-point energy, spin–orbit coupling or a Hubbard U. VASP gives the energies, forces and stresses, and our own optimiser moves the atoms and the cell, with the stress corrected for the finite cutoff.", "caveats": ["Spin–orbit coupling, which is left out, may narrow this gap. In our tests on 186 insulators with lead, pooled over methods from PBE and r²SCAN to hybrids and G₀W₀, it took 0.3 eV off the gap in the median, and up to 1.4."]}, "values": {"volume_Å3_per_atom": 25.9, "density_g_per_cm3": 5.94, "formation_energy_eV_per_atom": -1.359, "band_gap_eV": 3.72, "least_direct_gap_eV": 3.82, "magnetic_order": "none"}, "structure": {"cell": {"a": 7.569, "b": 4.521, "c": 9.083}, "sites": [["Pb", "4c", 0.2379, 0.25, 0.0975], ["Cl", "4c", 0.0204, 0.25, 0.8374], ["Cl", "4c", 0.1421, 0.25, 0.4235]], "relaxed_in": "vdW-DF3-opt2", "starting_structure": "a measured one from the Crystallography Open Database", "before_relaxation": {"space_group": "Pnma", "cell": {"a": 7.608, "b": 4.525, "c": 9.03}, "sites": [["Pb", "4c", 0.2383, 0.25, 0.0956], ["Cl", "4c", 0.0232, 0.25, 0.837], ["Cl", "4c", 0.139, 0.25, 0.4258]]}}, "measured": ["Measured at an unlisted temperature: a = 7.608 Å, b = 4.525 Å and c = 9.030 Å (Wyckoff, Crystal Structures, volume 1, 1963; COD 9009195). The relaxed volume is the same. In the measured cell, the relaxed fractional coordinates put every atom within 0.04 Å of its measured place."], "notes_on_the_results": {"notes": ["Relaxed PbCl₂: space group Pnma, 12 atoms in the primitive cell, 25.90 Å³ per atom, 5.94 g/cm³", "Neighbours: Pb has 7 Cl at 2.88 to 3.07 Å [2 more Cl at 3.63 Å]. Cl1 has 3 Pb (1 at 2.88 and 2 at 3.05 Å). Cl2 has 4 Pb (2 at 2.90, 1 at 3.05 and 1 at 3.07 Å).", "Formation energy: −1.359 eV per atom, from fcc Pb (space group Fm-3m) and Cl₂ molecules.", "Magnetism: no moments survive from a start with parallel spins.", "Band gap (vdW-DF3-opt2): 3.72 eV, indirect, from a point near k = (0, 0.5, 0.22) to a point near k = (0.38, 0.27, 0.02). The least direct gap is 3.82 eV, at a point near k = (0.33, 0.31, 0). Spin–orbit coupling, which is left out, may narrow this gap. In our tests on 186 insulators with lead, pooled over methods from PBE and r²SCAN to hybrids and G₀W₀, it took 0.3 eV off the gap in the median, and up to 1.4. Here k is in the reciprocal axes of the conventional cell."]}, "run_times": {"this_calculation": ["VASP, vdW-DF3-opt2 single point (12 atoms, 16 k-points, spin-polarised, light settings): 46 s on 16 vCPUs (Intel Xeon).", "The learned potential PET-OMat, finite-difference Hessian to precondition DFT's relaxation, 2 runs (12 atoms): 8 to 12 s each on 4 vCPUs (AMD EPYC).", "VASP, vdW-DF3-opt2 relaxation, 2 runs (12 atoms): 2.8 min (60 k-points, 3 steps) and 3.9 min (16 k-points, 5 steps) on 16 vCPUs.", "VASP, vdW-DF3-opt2 single point with band energies (12 atoms, 45 k-points, bands at 243 k-points): 7.2 min on 16 vCPUs (Intel Xeon).", "Together these used 3.9 vCPU-hours."]}}